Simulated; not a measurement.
{"film": "amorphous In–Ga–Zn oxide (In:Ga:Zn = 2:2:1)", "defect": "one added H", "method": "Plane-wave PAW DFT in VASP 6.6.1, with the potentials In_d, Ga_d_GW, Zn, O and H, at 450 eV, in a periodic amorphous cell of about 72 metal atoms, made self-consistent at the one k-point (¼, ¼, ¼). Each run begins with a rough one in PBEsol, which in a charged cell gives a BRMIX warning, as it starts from neutral atoms. Every run is a single point at a structure that r²SCAN relaxed in our DFT code, in a cell that a learned potential had quenched. A defect's structure is a minimum from a search about one site. It needn't be the lowest there, nor its charge the stable one. The cell has one defect for about 100 O, and a uniform background cancels any charge. Its O are matched to the perfect film's by the least movement, which also names any vacant site, and a distance from the defect is from the nearest of that site and its H. r²SCAN and LAK are meta-GGAs, and HSE06 is a screened hybrid. A shift is a core electron's binding energy, as XPS sees it, less its element's mean in the perfect cell. An initial-state shift has no hole, and is that of the depth of r²SCAN's 1s level, for the metals too. A shift with the hole comes from the cost in total energy of taking an electron from one atom's O 1s, In 3d, Ga 2p or Zn 2p shell and out of the cell, while the valence electrons relax, without spin, and the atoms and the other core electrons are held. That cost less the 1s level's depth is set against its mean over eight O, or two atoms of that metal, drawn at random from the perfect cell, and the difference is added to the initial-state shift. A defect's cell is aligned with the perfect one on the levels of the half of the atoms that lie furthest from the defect. The atoms described are any hydroxyl's O, the nearest metal to any H on metal and, where electrons are trapped, the nearby metal or pair of metals whose spheres gain most s electrons in r²SCAN. Beside an H, those must also match the metals that hold the electrons in our DFT code. If that leaves no O or no metal, the most changed one is added, which is that within 4 Å whose 1s level the defect moves most, up or down. In, Ga and Zn count as bonded to O within 2.65, 2.35 and 2.5 Å, and to H within 2.45, 2.2 and 2.25, and H to O within 1.3.", "film's_making": "The film is modelled by 8 cubic, periodic and stoichiometric cells of 168 atoms, with no surface and no hydrogen of their own. A learned potential cooled each from a melt, at 10 K/ps from 1,900 to 700 K, at no pressure. r²SCAN relaxed the cells to zero pressure, though a cube keeps a shear stress of about 1 GPa, and aged them: it put a vacancy (neutral, and +2) or a proton at each O, or a hydride beside each metal atom, relaxed, undid that and relaxed again, and kept any form that was over 0.04 eV lower with no O–O or metal–metal bond. A wider search can still find lower ones. A sputtered or ALD film isn't made so, and its structure may differ.", "known_errors": "An initial-state shift can have the wrong sign beside a defect: in our first 450 or so defects, r²SCAN's hole added 0.4 to 1.0 eV at a hydroxyl, and took 0.3 to 1.0 eV from a metal with trapped electrons, 0.2 ± 0.1 from a hydride's metal and 0.1 ± 0.2 from an O beside a vacancy. Beside a charged defect that was alone, with no free carriers, the shifts would be roughly 0.2 eV higher for each positive charge and lower for each negative one, which can be 100% of them, and that isn't added. The few drawn atoms leave the zero of the shifts with a hole unsure by about 0.04 eV, or 8% of a shift of 0.5 eV. In five defects' cells, a cutoff of 600 eV or four k-points moved r²SCAN's shifts by at most 0.01 eV, or 2% of their mean size. Between gases, such shifts were within about 5% of those of PySCF with all electrons, though each metal had only two or three gases. No larger cell was tried, and no second code has repeated a film.", "lab_check": "Against hydroxyls' measured O 1s shifts in eight crystalline hydroxides and oxyhydroxides, r²SCAN's were 14% (0.16 eV) off on average, mostly too small, which passes our bar of 25%. LAK's and HSE06's were 12% off. In amorphous InGaZnO₄, ZnGa₂O₄ and ZnAl₂O₄, seven separations of O 1s from a metal's line, less the same in that metal's own oxide, were 92% (0.23 eV) off in r²SCAN, which misses that bar, though the sources themselves scatter by 0.1 to 0.3 eV. The shifts of metal–metal bonds in GaSe and InSe had the right sign and were 33% too small, but are too few for a test. No shift at a vacancy or a hydride was checked.", "series": "XPS shifts: added H atoms in amorphous In–Ga–Zn oxide (In:Ga:Zn = 2:2:1)", "cell": {"name": "cell 6, site 107", "atoms_with_no_defect": "In28 Ga28 Zn14 O98", "side_Å": 13.03, "film's_density_g/cm³": 5.88}, "charge": "−1", "hydrogen_is": "a hydroxyl", "atoms_within_4_Å_of_the_defect_or_described_below,_by_their_numbers_in_this_cell,_xyz_in_Å": "H 168: 0.00 0.00 0.00; O 154: 0.28 0.22 -0.93; O 142: -0.71 0.03 1.45; Zn 66: -2.15 0.54 -0.64; Zn 58: 1.48 1.69 -0.86; Ga 53: -0.10 -0.97 -2.47; Zn 62: 0.84 -0.39 2.50; Ga 28: -0.83 1.89 1.74; O 107: 0.16 -2.45 -1.27; O 143: 0.74 2.58 0.84; Ga 29: 1.49 -2.40 0.06; Ga 46: -1.55 -1.93 1.40; O 73: 0.29 -2.40 1.53; O 163: -2.09 2.17 0.29; O 71: -2.82 -1.18 0.11; O 139: -1.92 -0.44 -2.35; O 126: 2.71 0.37 2.12; O 132: 3.33 0.84 -1.11; O 131: 1.23 -0.09 -3.45; In 7: 3.62 -0.94 0.25; O 76: 0.45 1.55 3.38", "about_this_form": ["This form is a minimum in r²SCAN, but not in HSE06. Relaxing it in HSE06 in our DFT code led to another structure, with a move of 0.7 Å. All values here, HSE06's included, are at r²SCAN's structure.", "A wider search in r²SCAN has since found a lower form at this site and charge.", "Its H is bonded as at charge +1, and metals nearby trap the two further electrons. Except in Ga-rich films with no In, such forms nearly always lie over their site's form at +1 in HSE06, even with the Fermi level at the conduction edge."], "atoms": [{"line": "O 1s of atom 154", "is": "a hydroxyl's O", "neighbours_(and_how_many_O_each_metal_has)": "Zn at 1.91 Å (4 O), Ga at 1.98 Å (5 O), Zn at 2.46 Å (5 O); H at 0.995 Å", "from_the_defect_Å": 1.0, "in_the_perfect_film": "Ga at 1.81 Å (4 O), Zn at 2.03 Å (6 O), In at 2.07 Å (6 O), Zn at 2.44 Å (5 O)", "moved_from_there_Å": 2.2, "initial-state_shift_in_r²SCAN_eV": -0.02, "of_which_the_change_from_the_perfect_film_eV": 0.32, "shift_with_the_hole_eV": {"r²SCAN": 0.55, "LAK": 0.62, "HSE06": 0.49}}, {"line": "In 3d of atom 7", "is": "a metal with a share of the trapped electrons", "neighbours": "O at 2.13, 2.21, 2.25, 2.37 and 2.45 Å; nearest metal Ga at 2.59 Å", "from_the_defect_Å": 3.74, "in_the_perfect_film": "O at 2.06, 2.07, 2.14, 2.15, 2.37 and 2.45 Å; nearest metal Ga at 2.97 Å", "moved_from_there_Å": 0.29, "s_electrons_gained_in_r²SCAN": 0.1, "initial-state_shift_in_r²SCAN_eV": 0.09, "of_which_the_change_from_the_perfect_film_eV": 0.19, "shift_with_the_hole_eV": {"r²SCAN": -0.42, "LAK": -0.44, "HSE06": -0.51}}, {"line": "Ga 2p of atom 29", "is": "a metal with a share of the trapped electrons", "neighbours": "O at 1.89, 1.90 and 1.90 Å; nearest metal In at 2.59 Å", "from_the_defect_Å": 2.83, "in_the_perfect_film": "O at 1.81, 1.85, 1.86 and 1.88 Å; nearest metal Ga at 2.97 Å", "moved_from_there_Å": 0.24, "s_electrons_gained_in_r²SCAN": 0.1, "initial-state_shift_in_r²SCAN_eV": 0.11, "of_which_the_change_from_the_perfect_film_eV": 0.0, "shift_with_the_hole_eV": {"r²SCAN": -0.51, "LAK": -0.59, "HSE06": -0.57}}], "other_atoms_within_4_Å": {"columns": "the atom (and its neighbours), its distance from the defect in Å, its initial-state shift in r²SCAN, and the change in that from the perfect film, in eV", "rows": ["O 142 (Ga2Zn, was Ga2Zn2) 1.62 -0.34 0.12", "Zn 66 (5 O) 2.30 -0.01 0.07", "Zn 58 (4 O, was 5 O) 2.41 -0.20 -0.31", "Ga 53 (5 O, was 4 O) 2.66 -0.21 -0.29", "Zn 62 (5 O, was 6 O) 2.67 0.19 0.27", "Ga 28 (5 O) 2.70 -0.03 0.07", "O 107 (Ga3) 2.76 0.33 -0.56", "O 143 (In2GaZn) 2.81 0.16 0.02", "Ga 46 (5 O) 2.84 -0.03 0.04", "O 73 (InGa2Zn) 2.87 0.12 0.22", "O 163 (InGaZn, was In2GaZn) 3.03 -0.45 0.00", "O 71 (Ga2Zn2) 3.06 0.16 0.01", "O 139 (InGa2Zn) 3.06 -0.18 -0.21", "O 126 (In3Zn) 3.46 0.51 0.52", "O 132 (In2GaZn) 3.61 0.17 0.28", "O 131 (InGaZn, was InGaZn2) 3.66 -0.41 -0.49", "O 76 (InGa2Zn) 3.74 0.22 0.00"]}, "initial-state_shifts_in_r²SCAN_of_the_cell's_97_O_other_than_a_hydroxyl's": {"mean_change_from_the_perfect_film_of_the_11_within_4_Å_eV": -0.01, "greatest_eV": {"here": 0.8, "at_the_same_sites_in_the_perfect_film": 0.91}, "number_over_+0.8_eV": {"here": 0, "at_the_same_sites_in_the_perfect_film": 2}}, "rough_addition_to_the_shifts_beside_the_defect_if_it_were_alone,_with_no_background_or_free_carriers,_as_a_point_charge_in_the_film's_calculated_static_permittivity_eV": -0.21, "mean_seconds_for_one_hole_on_16_vCPUs,_with_the_last_two_starting_from_r²SCAN's_orbitals": {"the start in PBEsol": 265, "r²SCAN": 402, "LAK": 563, "HSE06": 2426}, "run_times": ["r²SCAN ground state, with core levels and field gradients, in VASP, 2 runs (168 to 169 atoms): 792 to 877 s each on 16 vCPUs (Intel Xeon).", "single points with a core hole in r²SCAN, then LAK, then HSE06, in VASP, 3 runs (169 atoms): 2,637 to 4,421 s each on 16 vCPUs (AMD EPYC, Intel Xeon).", "LAK ground state, with core levels and field gradients, in VASP (169 atoms): 703 s on 16 vCPUs (AMD EPYC).", "HSE06 ground state, with core levels and field gradients, in VASP (169 atoms): 4,868 s on 16 vCPUs (AMD EPYC)."]}